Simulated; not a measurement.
{"formula": "Ca3Pt2Ga9", "space_group": "Immm", "property": "optical response and colour of a metal", "method": {"name": "r²SCAN", "program": "dft", "known_error": "In our tests on 21 metals, its reflectance near 633 nm missed the measured one by 4 percentage points in the median, but by 19 to 28 in copper, TiN and AuAl₂, and in an earlier test by 38 in VN."}, "notes": ["The spectrum is that of independent particles, without local fields or spin–orbit coupling. The free electrons' damping isn't calculated, but taken as 0.1 eV. The transitions between bands are smeared by 0.1 eV, and their lifetimes, which would smooth peaks and dips, are left out.", "A reflectance is a flat surface's at normal incidence, and the colour is that of its mirror reflection in daylight. They and ε are means over polarisations. The film is free-standing and has that mean ε, and the sunlight is AM1.5G. The sphere is far smaller than the wavelength, and a value for a range is a mean over photon energy.", "The lowest plasmon is taken as the first energy at which ε₁ rises through zero with an ε₂ under 2, or under 5 if that zero is sharp. The strongest peak of energy loss can lie far higher. Over 8 eV ε₁ often grazes zero, so the plasmon can be many eV wide, and another zero could have counted. Its energy hasn't been tested against measurement."], "values": {"unscreened_plasma_energy_of_free_electrons_eV": 3.84, "least_unscreened_plasma_energy_over_polarisations_eV": 2.49, "polarisation_of_plasmon_and_onset": "along a", "lowest_plasmon_eV": 14.1, "interband_onset_eV": null, "reflectance_percent": {"450 nm": 56, "550 nm": 60, "633 nm": 60, "650 nm": 61}, "permittivity_at_633_nm": {"ε1": -4.2, "ε2": 21}, "interband_ε2": {"0.5 eV": 41, "0.75 eV": 55, "1 eV": 42, "1.25 eV": 36, "1.5 eV": 33, "2 eV": 21, "3 eV": 14, "5 eV": 6.9}, "plasmonic_quality_−ε1/ε2_at_633_nm": 0.2, "colour_CIELAB": {"L*": 81, "a*": 0, "b*": 3, "C*": 3}, "sunlight_absorbed_by_an_opaque_piece_percent": 38, "daylight_through_a_10_nm_film_percent": 21, "width_of_hyperbolic_range_eV": 0.0, "absorption_of_a_small_sphere_in_water_um2_per_um3": {"400 to 700 nm": 15, "700 to 1350 nm": 4.2}, "mean_interband_ε2_from_800_to_2500_nm": 42}, "structure": {"cell": {"a": 4.255, "b": 9.911, "c": 12.449}, "sites": [["Ca", "2a", 0, 0, 0], ["Ca", "4i", 0, 0, 0.3192], ["Pt", "4h", 0, 0.2314, 0.5], ["Ga", "2d", 0.5, 0, 0.5], ["Ga", "8l", 0, 0.2809, 0.1264], ["Ga", "8l", 0, 0.3689, 0.328]], "relaxed_in": "r²SCAN", "starting_structure": "a calculated one, made by putting other elements into a structure from the Materials Project or the Crystallography Open Database and relaxing it with the learned potential PET-OMat"}, "ground_state": {"method": "r²SCAN", "program": "dft", "energy_above_hull_meV_per_atom": 35, "magnetic_order": "none"}, "notes_on_the_results": {"notes": ["The free electrons' plasma energy is 3.84 eV (4.5 along a, 4.2 along b and 2.5 along c). The plasmon is given for light polarised along a, where the crystal conducts best. That polarisation's ε₁ first rises through zero at 1.31 eV, but with an ε₂ of 23 that is too damped to count as a plasmon. The lowest zero that is sharp, or has little loss, is the plasmon at 14.10 eV.", "For light polarised along a, the ε₂ of the transitions between bands is already over 1 at 0.3 eV, the lowest energy that is looked at, so no onset is given. A clear window, in which it stays under 1 just above the plasmon, is looked for only where the plasmon lies under 5 eV.", "At 633 nm, by axis, ε is 0.95 + 19i along a, −15 + 18i along b and 0.98 + 27i along c. Depending on the polarisation, it reflects 52% along a, 71% along b and 58% along c, a contrast of 18 points by the unrounded values.", "The absorption of a small sphere of it in water has no strong, clear peak between 0.5 and 5 eV, but rises to 77 μm² per μm³ by 5 eV. The sphere's plasmon needs ε₁ near −3.5 and a small ε₂.", "From 0.37 eV to 1.78 eV, ε₁ is negative for one polarisation and positive for another, and that is the widest of several such stretches. But to count as hyperbolic it has to be larger in size than ε₂ in both, and no such range is 0.05 eV wide. Within that stretch it comes nearest at 0.54 eV, where ε is −31 + 40i along a, −25 + 75i along b and 28 + 39i along c."]}, "run_times": {"this_property": ["r²SCAN single point with independent-particle optics (14 atoms, 288 k-points, 144-point k-mesh for the optics, 196 bands, k·p interpolation between the k-points): 2.2 min on 16 vCPUs (Intel Xeon)."]}}